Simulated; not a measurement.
{"formula": "TlInS", "space_group": "P2_1/m", "property": "relaxed structure and formation energy", "method": {"name": "r²SCAN+rVV10", "program": "our DFT code", "known_error": "On layered crystals in our tests, it missed measured formation enthalpies by 0.08 eV per atom and volumes by 1.9% on average. Its competing phases and elements may have used any of our builds. Put on one zero, their energies agreed within 0.13 meV per atom in nine of ten, but about one magnetic run in fifty ended in another state."}, "notes": ["A learned potential took the relaxation's first steps, and DFT finished it. No distortion of lower symmetry was looked for, except any that an order of spins or orbitals brings, so the crystal may be unstable against one.", "The values with spin–orbit coupling rest on a further run, with no atom moved. All the others leave it out. In our tests on six compounds, our DFT code and VASP differed by 0.01 eV per atom on average in the coupling's effect on the formation energy.", "The hull is built from a list of measured and predicted phases of these elements, in the same method. Most of those were relaxed by a learned potential and then loosely by DFT, which in a few left the potential's cell as it was.", "Without spin–orbit coupling, which lowers free atoms of Tl, Pb, Bi and Po, the cohesive energy is too high.", "The formation energy is relative to hcp Tl, fcc In and orthorhombic S₈.", "Our list of phases has no other structure of this formula, so none was compared."], "caution": "Some of these results are doubtful; see the notes after them.", "values": {"formation_energy_eV_per_atom": -0.421, "energy_above_hull_meV_per_atom": 56, "cohesive_energy_eV_per_atom": 3.11, "band_gap_eV": 0.0, "states_at_fermi_level_per_eV_per_atom": 0.012, "unenhanced_sommerfeld_coefficient_mJ_per_K2_per_mol_of_atoms": 0.03, "density_g_per_cm3": 7.01, "volume_Å3_per_atom": 27.72, "magnetic_order": "none", "formation_energy_with_spin_orbit_eV_per_atom": -0.39, "band_gap_with_spin_orbit_eV": 0.0, "states_at_fermi_level_with_spin_orbit_per_eV_per_atom": 0.015, "dimensions_of_bonding": 2, "is_polar": false, "nearest_neighbours_Å": {"In–S": 2.63, "Tl–S": 2.93}, "neighbours": {"Tl": "3 S (2 at 2.93 and 1 at 3.50 Å), 1 In at 3.22 Å and 2 Tl at 3.59 Å", "In": "3 S (1 at 2.63 and 2 at 2.77 Å), 2 In at 3.17 Å and 1 Tl at 3.22 Å", "S": "3 In (1 at 2.63 and 2 at 2.77 Å) and 3 Tl (2 at 2.93 and 1 at 3.50 Å) [SIn₃Tl₃ octahedron, uneven bonds, angles 76 to 97°]"}, "lowest_mixture_of_other_formulas": [{"formula": "TlInS2", "space_group": "P6_3/mmc", "share_of_atoms": 0.667, "formation_energy_eV_per_atom": -0.714, "structure_is_from": "the Materials Project"}, {"formula": "TlIn4", "space_group": "C2/m", "share_of_atoms": 0.208, "formation_energy_eV_per_atom": -0.008, "structure_is_by_analogy": true}, {"formula": "Tl", "share_of_atoms": 0.125}], "energy_above_that_mixture_meV_per_atom": 56}, "structure": {"cell": {"a": 5.269, "b": 4.032, "c": 7.836, "beta": 92.46}, "sites": [["Tl", "2e", 0.2164, 0.25, 0.3848], ["In", "2e", 0.7995, 0.25, 0.0725], ["S", "2e", 0.497, 0.25, 0.7972]], "relaxed_in": "r²SCAN+rVV10", "before_relaxation": {"source": "a calculated one from the Alexandria database", "space_group": "P2_1/m", "cell": {"a": 5.399, "b": 4.154, "c": 7.965, "beta": 92.07}, "sites": [["Tl", "2e", 0.2209, 0.25, 0.38], ["In", "2e", 0.7937, 0.25, 0.0707], ["S", "2e", 0.4996, 0.25, 0.7953]]}}, "notes_on_the_results": {"notes": ["The states at the Fermi level are averaged over about 0.1 eV. The mesh of k-points doesn't resolve so few, so they and the Sommerfeld coefficient are only rough.", "Through its 3 S, Tl shares edges with 2 Tl and 1 In, and corners with 2 Tl (Tl–S–Tl 87°) and 7 In. Through its 3 S, In shares edges with 1 Tl and 2 In, and corners with 7 Tl and 2 In (In–S–In 93°).", "The strongest bonds, judged by their lengths, form layers, and the shortest contact between those is Tl–S at 3.50 Å.", "The relaxed crystal is itself among the listed phases, one from Alexandria.", "No moments survive from a start with parallel spins.", "Any gap is under 0.05 eV, as the valence and conduction bands touch or nearly do.", "With spin–orbit coupling any gap is at most 0.04 eV.", "Its bands, in r²SCAN+rVV10, touch or overlap only slightly, and that functional can close a real gap."]}, "run_times": {"relaxation_and_ground_state": ["The learned potential PET-MAD, first guess at the structure, which DFT may not use (6 atoms): 9 s on 4 vCPUs (AMD EPYC).", "Our DFT code, r²SCAN+rVV10 single point, 3 runs (6 atoms): from 6 s (72 k-points, light settings) to 15 s (60 k-points, spin-polarised) on 4 vCPUs (Intel Xeon), summing to 30 s.", "Our DFT code, r²SCAN+rVV10 relaxation, 2 runs (6 atoms): 10 s (240 k-points, 8 steps) and 13 s (120 k-points, 9 steps) on 16 vCPUs.", "Our DFT code, r²SCAN+rVV10 single point with band energies, 2 runs (6 atoms, 140 k-points): 11 s (bands at 218 k-points) and 20 s (bands at 1,244 k-points) on 16 vCPUs (Intel Xeon).", "Our DFT code, r²SCAN+rVV10 single point with band energies, 3 runs (6 atoms, 140 k-points): from 9 s (bands at 15 k-points) to 15 s (bands at 34 k-points) on 4 vCPUs (Intel Xeon), summing to 36 s.", "Our DFT code, r²SCAN+rVV10 single point with density of states (6 atoms, 120 k-points, 960-point k-mesh for the density of states): 13 s on 16 vCPUs (Intel Xeon).", "Our DFT code, r²SCAN+rVV10+SOC single point with density of states (6 atoms, 120 k-points, 960-point k-mesh for the density of states): 1.9 min on 16 vCPUs (Intel Xeon).", "Our DFT code, r²SCAN+rVV10+SOC single point with band energies (6 atoms, 120 k-points, bands at 15 k-points): 9 s on 16 vCPUs (Intel Xeon).", "Together these used 55 vCPU-minutes."]}}